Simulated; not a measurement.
{"series": "Capture at the levels of B_Si–B_Si in α-quartz SiO₂", "what_changes": "the charge", "about": "These values are gathered from the members' own records, and the series may have further members that aren't given here. A pair of members is compared in the methods that have both. The methods disagree on it if two put it in opposite orders, each by more than any stated margin, and it's otherwise too close to tell if one is within that margin. Signs are counted likewise. A percentage is null where the mean size is within the margin. Agreement between methods doesn't show that they're right.", "quantities": [{"quantity": "the level above the valence band, in eV", "methods_and_checks": ["DFT, in supercells of 120 to 224 sites, with the screened hybrid HSE06, r²SCAN with 1/ε∞ of exact exchange (DD-r²SCAN), the middle-range hybrid HISS and plain r²SCAN. Each has its own band edges and its own curves, along the line between the two charges' minima. A small v is a vacancy. HSE06's levels passed their lab check, missing 55 measured ones, mostly in Si, Ge and GaN, by 0.13 eV on average (10% of the gap), while HISS's and r²SCAN's failed it. HSE06's differences within a host missed by 0.14 eV, nearly their own mean size, its only three in oxides were about 0.4 eV too shallow, and no gate oxide or silicon nitride was checked."], "members": [{"member": "(0/-1)", "note": "Its own record has further notes.", "HSE06": 3.27, "DD-r²SCAN": 4.74, "HISS": 3.87, "r²SCAN": 2.23}, {"member": "(-1/-2)", "note": "Its own record has further notes.", "HSE06": 3.93, "DD-r²SCAN": 5.87, "HISS": 4.66, "r²SCAN": 3.09}], "agreement": {"margin": 0.03, "all methods": {"on_each_member's_sign": {"disagree": 0}, "on_each_pair's_order": {"disagree": 0}}, "DD-r²SCAN against HSE06": {"on_each_member's_sign": {"disagree": 0}, "on_each_pair's_order": {"disagree": 0}, "mean_difference": 1.71, "mean_absolute_difference_as_percent_of_the_mean_size": 47.4, "mean_absolute_difference_in_changes_between_members_as_percent_of_their_mean_size": 71.2}, "HISS against HSE06": {"on_each_member's_sign": {"disagree": 0}, "on_each_pair's_order": {"disagree": 0}, "mean_difference": 0.665, "mean_absolute_difference_as_percent_of_the_mean_size": 18.5, "mean_absolute_difference_in_changes_between_members_as_percent_of_their_mean_size": 19.7}, "r²SCAN against HSE06": {"on_each_member's_sign": {"disagree": 0}, "on_each_pair's_order": {"disagree": 0}, "mean_absolute_difference_as_percent_of_the_mean_size": 26.1, "mean_absolute_difference_in_changes_between_members_as_percent_of_their_mean_size": 30.3}}}, {"quantity": "the mean of the two charges' relaxation energies, in eV", "methods_and_checks": ["DFT, in supercells of 120 to 224 sites, with the screened hybrid HSE06, r²SCAN with 1/ε∞ of exact exchange (DD-r²SCAN), the middle-range hybrid HISS and plain r²SCAN. Each has its own band edges and its own curves, along the line between the two charges' minima. A small v is a vacancy. These missed their lab check: 20 in HSE06, mostly in GaN, were too large by 0.17 eV on average (53% of their mean), as an offset and not a factor, though changes within a host were good to 28%."], "members": [{"member": "(0/-1)", "note": "Its own record has further notes. HSE06's, DD-r²SCAN's, HISS's and r²SCAN's rest on an extended curve.", "HSE06": 5.36, "DD-r²SCAN": 6.42, "HISS": 5.97, "r²SCAN": 4.3}, {"member": "(-1/-2)", "note": "Its own record has further notes.", "HSE06": 1.59, "HISS": 1.82, "r²SCAN": 1.33}]}, {"quantity": "the classical barrier to capturing an electron, in eV, where the level is in the gap and the curves give one under 2.5", "methods_and_checks": ["DFT, in supercells of 120 to 224 sites, with the screened hybrid HSE06, r²SCAN with 1/ε∞ of exact exchange (DD-r²SCAN), the middle-range hybrid HISS and plain r²SCAN. Each has its own band edges and its own curves, along the line between the two charges' minima. A small v is a vacancy. These missed their lab check: half of 16 in HSE06 were 0.12 to 2.3 eV where the measured activation energy is under 0.09, so a high one doesn't show that the real capture is slow."], "members": [{"member": "(0/-1)", "note": "Its own record has further notes. HSE06's, DD-r²SCAN's, HISS's and r²SCAN's rest on an extended curve."}, {"member": "(-1/-2)", "note": "Its own record has further notes."}]}, {"quantity": "the classical barrier to capturing a hole, in eV, where the level is in the gap and the curves give one under 2.5", "methods_and_checks": ["DFT, in supercells of 120 to 224 sites, with the screened hybrid HSE06, r²SCAN with 1/ε∞ of exact exchange (DD-r²SCAN), the middle-range hybrid HISS and plain r²SCAN. Each has its own band edges and its own curves, along the line between the two charges' minima. A small v is a vacancy. These missed their lab check: half of 16 in HSE06 were 0.12 to 2.3 eV where the measured activation energy is under 0.09, so a high one doesn't show that the real capture is slow."], "members": [{"member": "(0/-1)", "note": "Its own record has further notes. DD-r²SCAN's rests on an extended curve.", "HSE06": 0.05}, {"member": "(-1/-2)", "note": "Its own record has further notes. HSE06's, HISS's and r²SCAN's rest on an extended curve."}]}]}